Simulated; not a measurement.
{"formula": "Nb6MoFe", "space_group": "I4/mmm", "property": "altermagnetism and spin splitting", "method": {"name": "r²SCAN", "program": "dft", "known_error": "Its classing of a given order agreed with a second analysis for all 137 antiferromagnets in our tests, so it is as sure as the calculated order and structure."}, "notes": ["In the calculated order, spins are opposed in all of the Fe–Fe pairs at 4.55 Å and in none at 6.43 Å. The real crystal's pattern can be another.", "The remaining notes are on the crystal's structure and ground state.", "r²SCAN puts the magnetic metals Cr, Fe and Co too low in energy beside many of their compounds, so one that has been made can seem unstable, most of all where that element is among its competing phases.", "r²SCAN can give a metal moments that are too large, or that the real one lacks, and can choose the wrong order."], "structure": {"cell": {"a": 4.55, "c": 13.03}, "sites": [["Nb", "4e", 0, 0, 0.2489], ["Nb", "8g", 0, 0.5, 0.1197], ["Mo", "2a", 0, 0, 0], ["Fe", "2b", 0, 0, 0.5]], "relaxed_in": "r²SCAN", "starting_structure": "a calculated one from the Alexandria database"}, "values": {"is_altermagnet": false, "largest_spin_moment_within_a_sphere_μB": 2.14}, "ground_state": {"method": "r²SCAN", "program": "dft", "energy_above_hull_meV_per_atom": 47, "magnetic_order": "antiferromagnetic"}, "notes_on_the_results": {"notes": ["It isn't an altermagnet, since a translation takes one spin's atoms to the other's, which makes the two spins' bands the same at every k-point. None of the orders that were searched is one."]}}